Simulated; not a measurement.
{"formula": "NiCN2", "space_group": "P6_3/mmc", "property": "relaxed structure and formation energy", "method": {"name": "r²SCAN", "program": "dft", "known_error": "On compounds other than oxides and halides in our tests, it missed measured formation enthalpies by 0.06 eV per atom and volumes by 1.6% on average. Its competing phases and elements may have used any of our builds. Put on one zero, their energies agreed within 0.13 meV per atom in nine of ten, but about one magnetic run in fifty ended in another state."}, "notes": ["A learned potential took the relaxation's first steps, and DFT finished it. No distortion of lower symmetry was looked for, except any that an order of spins or orbitals brings, so the crystal may be unstable against one.", "The hull is built from a list of measured and predicted phases of these elements, in the same method. Most of those were relaxed by a learned potential and then loosely by DFT, which in a few left the potential's cell as it was.", "In our tests the cohesive energies of 22 transition metals missed by 0.4 eV per atom on average, and a compound carries its elements' errors in proportion.", "Our list of phases has no other structure of this formula, so none was compared.", "A non-collinear magnetic order, of which none was calculated, may be lower.", "r²SCAN can choose the wrong magnetic order, or give one to a crystal that really has none."], "caution": "Some of these results are doubtful; see the notes after them.", "values": {"formation_energy_eV_per_atom": 0.04, "energy_above_hull_meV_per_atom": 48, "cohesive_energy_eV_per_atom": 5.42, "band_gap_eV": 1.73, "gap_is_direct": false, "least_direct_gap_eV": 1.97, "density_g_per_cm3": 4.18, "volume_Å3_per_atom": 9.79, "magnetic_order": "antiferromagnetic", "kind_of_order_is_decided_in_this_method": true, "net_moment_μB_per_formula_unit": 0.0, "dimensions_of_bonding": 3, "is_polar": false, "nearest_neighbours_Å": {"C–N": 1.23, "Ni–N": 2.11}, "neighbours": {"Ni": "6 N at 2.11 Å [NiN₆ octahedron, angles 84 to 96°]", "C": "2 N at 1.23 Å (180° apart)", "N": "1 C at 1.23 Å and 3 Ni at 2.11 Å"}, "shortest_distances_of_other_pairs_Å": {"Ni–Ni": 3.13}, "lowest_mixture_of_other_formulas": [{"formula": "N2", "space_group": "Pa-3", "share_of_atoms": 0.5, "formation_energy_eV_per_atom": -0.016, "structure_is_from": "the Materials Project"}, {"formula": "C", "share_of_atoms": 0.25}, {"formula": "Ni", "share_of_atoms": 0.25}], "energy_above_that_mixture_meV_per_atom": 48}, "measured": ["Measured at an unlisted temperature: a = 3.153 Å and c = 9.272 Å (Krott et al., Inorganic Chemistry, 2007; COD 4307549). The relaxed volume is 1.8% smaller. In the measured cell, the relaxed fractional coordinates put every atom within 0.01 Å of its measured place.", "Measured: volume 9.98 Å³/atom (293 K, diffraction)."], "structure": {"cell": {"a": 3.13, "c": 9.236}, "sites": [["Ni", "2a", 0, 0, 0], ["C", "2c", "1/3", "2/3", 0.25], ["N", "4f", "1/3", "2/3", 0.1172]], "relaxed_in": "r²SCAN", "before_relaxation": {"source": "a measured one from the Crystallography Open Database", "space_group": "P6_3/mmc", "cell": {"a": 3.153, "c": 9.272}, "sites": [["Ni", "2a", 0, 0, 0], ["C", "2c", "1/3", "2/3", 0.25], ["N", "4f", "1/3", "2/3", 0.117]]}}, "notes_on_the_results": {"notes": ["Through its 6 N, Ni shares edges with 6 Ni. That count leaves out C.", "The formation energy is relative to ferromagnetic fcc Ni, graphite and N₂ molecules.", "The relaxed crystal is itself among the listed phases, one from the Materials Project, and the Materials Project or the COD lists a sample in its space group.", "The band gap is indirect, from A to a point near k = (0.22, 0.22, 0.5). The least direct gap lies at a point near k = (0.14, 0.01, 0.5). Here k is in the reciprocal axes of the conventional cell.", "Without a U, the gap in r²SCAN of a compound with moments on an open d shell can be several times too narrow."]}, "run_times": {"relaxation_and_ground_state": ["r²SCAN single point, 9 runs: from 4 s (8 atoms, 192 k-points, spin-polarised) to 12 s (16 atoms, 162 k-points, spin-polarised, light settings) on 4 vCPUs (AMD EPYC), summing to 70 s.", "r²SCAN single point, 5 runs (spin-polarised, light settings): from 6 s (16 atoms, 200 k-points) to 14 s (32 atoms, 144 k-points) on 16 vCPUs, summing to 50 s.", "r²SCAN relaxation, 2 runs (8 atoms, spin-polarised, 6 steps): 10 s (147 k-points) and 15 s (400 k-points) on 4 vCPUs (AMD EPYC).", "r²SCAN single point with band energies (8 atoms, 576 k-points, bands at 123 k-points, spin-polarised): 7 s on 16 vCPUs (AMD EPYC).", "r²SCAN single point with band energies, 3 runs (8 atoms, 576 k-points, spin-polarised): from 11 s (bands at 21 k-points) to 14 s (bands at 72 k-points) on 4 vCPUs (AMD EPYC), summing to 39 s.", "Together these used 24 vCPU-minutes."]}}